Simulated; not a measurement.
{"formula": "Sc3In", "space_group": "P6_3/mmc", "property": "relaxed structure and ground state", "method": {"name": "r²SCANh", "program": "dft", "in_general": "The crystal is relaxed with density functional theory in a plane-wave PAW code, using r²SCANh, a hybrid of r²SCAN with a tenth of exact exchange, with spin. DFT starts from a learned potential's guess (PET-MAD or PET-OMat) where that lies near the starting structure, and from the starting structure too where the guess goes far. A few collinear magnetic orders are tried wherever a moment survives, and the relaxation keeps the starting symmetry unless such an order lowers it. All this is at 0 K, for perfectly ordered crystals, without zero-point energy, spin–orbit coupling, a Hubbard U or long-range dispersion forces. Here r²SCAN relaxes each crystal first and searches its magnetic orders. r²SCANh then relaxes it again on a coarser k-mesh, and its energy is corrected to the usual mesh by the change that r²SCAN shows between the two. That leaves an error of about 2 meV per atom in an insulator, and up to 20 in a metal. Where both functionals give a crystal no moments and a gap of over 0.15 eV, and r²SCAN shows that the coarser mesh displaces its structure, that is corrected in the same way.", "caveats": ["In a magnetic alloy or element, r²SCANh has several states of the d orbitals, and one of lower symmetry may lie below this one. In our tests in HSE06 one did in four of eight such metals, by 0.04 to 0.21 eV per atom. Opposed spins can themselves lower the symmetry and reach such a state, so the difference between the two orders may be off by as much."]}, "notes": ["In a magnetic alloy or element, r²SCANh has several states of the d orbitals, and one of lower symmetry may lie below this one. In our tests in HSE06 one did in four of eight such metals, by 0.04 to 0.21 eV per atom. Opposed spins can themselves lower the symmetry and reach such a state, so the difference between the two orders may be off by as much.", "r²SCANh began from r²SCAN's result, and ran on a coarser k-mesh. Its energy is corrected to the usual mesh by the change that r²SCAN shows between the two, which in a metal leaves it uncertain by 5 to 20 meV per atom."], "values": {"volume_Å3_per_atom": 23.12, "density_g_per_cm3": 4.48, "formation_energy_eV_per_atom": -0.393, "band_gap_eV": 0.0, "magnetic_order": "ferromagnetic", "net_spin_moment_μB_per_formula_unit": 1.95, "largest_atomic_spin_moment_μB": 0.47}, "structure": {"cell": {"a": 6.394, "c": 5.222}, "sites": [["Sc", "6h", 0.8305, 0.661, 0.25], ["In", "2c", "1/3", "2/3", 0.25]], "relaxed_in": "r²SCANh", "starting_structure": "a measured one from the Crystallography Open Database", "before_relaxation": {"space_group": "P6_3/mmc", "cell": {"a": 6.421, "c": 5.183}, "sites": [["Sc", "6h", 0.833, 0.666, 0.25], ["In", "2c", "1/3", "2/3", 0.25]]}}, "measured": ["Measured at an unlisted temperature: a = 6.421 Å and c = 5.183 Å (Compton and Matthias, Acta Crystallographica 15, 94, 1962; COD 2310365). The relaxed volume is 0.1% smaller. In the measured cell, the relaxed fractional coordinates put every atom within 0.03 Å of its measured place."], "notes_on_the_results": {"notes": ["Relaxed Sc₃In: space group P6_3/mmc, 8 atoms in the primitive cell, 23.12 Å³ per atom, 4.48 g/cm³", "Neighbours: Sc has 8 Sc (2 at 3.14, 4 at 3.22 and 2 at 3.25 Å) and 4 In (2 at 3.18 and 2 at 3.20 Å) [anticuboctahedron]. In has 12 Sc (6 at 3.18 and 6 at 3.20 Å) [anticuboctahedron].", "Formation energy: −0.393 eV per atom, from hcp Sc (space group P6_3/mmc, ferromagnetic in the lowest state that our search found in r²SCANh, unlike the real metal; the moments lower it by about 75 meV per atom) and tetragonal In (space group I4/mmm).", "Magnetism: ferromagnetic, with a net moment of 1.95 μB per formula unit (μ₀M = 0.246 T). The moments within atomic spheres, whose radii are about 0.4 of each atom's shortest bond and so grow with it, are Sc 0.47, In −0.10 μB. r²SCAN searched the magnetic orders from ten collinear starts, and its best with opposed spins was then relaxed in r²SCANh too. In r²SCANh that lies 13.6 meV per Sc above parallel spins, give or take 27 on these k-meshes, which is too little to rank them. In r²SCAN itself, the best order with opposed spins lies 12.0 meV per Sc above parallel spins.", "r²SCAN had relaxed the crystal to 23.14 Å³ per atom.", "Band gap (r²SCANh): none, so it is a metal."]}, "run_times": {"this_calculation": ["r²SCAN single point, 11 runs: from 6 s (8 atoms, 252 k-points, light settings) to 50 s (8 atoms, 252 k-points, spin-polarised, light settings) on 4 vCPUs, summing to 3.2 min.", "r²SCAN single point, 6 runs (16 atoms, spin-polarised): from 7 s (126 k-points, light settings) to 24 s (320 k-points) on 16 vCPUs, summing to 1.8 min.", "r²SCAN relaxation (8 atoms, 252 k-points, spin-polarised, 5 steps): 30 s on 4 vCPUs (Intel Xeon 6975P-C).", "r²SCAN relaxation, 2 runs (16 atoms, 108 k-points, spin-polarised, 5 steps): 15 to 49 s each on 16 vCPUs.", "r²SCAN single point (8 atoms, 252 k-points, spin-polarised, light settings): 29 s on 4 vCPUs (AMD EPYC).", "r²SCAN single point (16 atoms, 126 k-points, spin-polarised, light settings): 47 s on 16 vCPUs (Intel Xeon).", "r²SCANh single point, 2 runs (spin-polarised): 1.8 min (8 atoms, 80 k-points) and 10 min (16 atoms, 40 k-points) on 16 vCPUs (Intel Xeon).", "r²SCANh relaxation, 2 runs (spin-polarised, 4 steps): 3.0 min (8 atoms, 80 k-points) and 24 min (16 atoms, 40 k-points) on 16 vCPUs (AMD EPYC).", "Together these used 12 vCPU-hours."]}}